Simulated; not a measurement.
{"formula": "Ca4PrO(BO3)3", "space_group": "Cm", "property": "Raman spectrum", "method": {"name": "harmonic modes at Γ, from force constants, Born charges and Raman tensors by perturbation theory in r²SCAN, with Placzek's formula for a powder's areas at 532 nm and 300 K, off resonance", "program": "Our DFT code, with our own scripts for the modes, their symmetries and their areas", "known_error": "In our tests on 40 insulators, half of 110 measured Raman lines were met within 1.4%, and nine in ten within 7%; the line of largest area was the one that is measured strongest in 8 of 10 crystals (whose spectra we took from memory), and no efficiency was set against a measured one."}, "notes": ["Strongest means of largest area. Widths aren't calculated, and a narrow line may stand taller.", "A mode whose frequency is imaginary or zero has no Raman strength.", "Only a few kinds of bond are examined in naming a mode's motion, so it may also stretch others.", "A negative frequency is an imaginary one.", "Our tests of these vibrations against measurement had no crystal with a partly filled 4f shell in the core.", "Stability away from Γ wasn't calculated.", "The remaining notes are on the crystal's structure and ground state.", "Pr is calculated as trivalent, with its 4f electrons held in the core, so their moment and levels are left out. Its PAW file is pslibrary's, regenerated with an added f projector that was set by agreement with VASP.", "Pr's filled 4f level can really lie above the anions' bands, and narrow the gap greatly.", "The gap in r²SCAN is usually too narrow, unless a real 4f level lies inside it."], "caution": "Some of these results are doubtful; see the notes after them.", "values": {"lines_allowed_by_symmetry": 51, "strongest_line_cm-1": 933, "strongest_line_percent_of_area": 12, "strongest_line_efficiency_1e-9_per_cm_per_sr": 11, "total_efficiency_1e-9_per_cm_per_sr": 90, "lines": [{"frequency_cm-1": -22, "symmetry": "A″", "area_percent_of_strongest": null, "kinetic_energy_and_motion": "O 52%, Ca 24%, Pr 24%"}, {"frequency_cm-1": 100, "symmetry": "A′", "area_percent_of_strongest": 13, "kinetic_energy_and_motion": "Pr 57%, O 23%, Ca 17%"}, {"frequency_cm-1": 102, "symmetry": "A″", "area_percent_of_strongest": 23, "kinetic_energy_and_motion": "Ca 52%, O 45%"}, {"frequency_cm-1": 110, "symmetry": "A′", "area_percent_of_strongest": 35, "kinetic_energy_and_motion": "Ca 55%, O 37%"}, {"frequency_cm-1": 118, "symmetry": "A″", "area_percent_of_strongest": 10, "kinetic_energy_and_motion": "Ca 49%, O 46%"}, {"frequency_cm-1": 130, "symmetry": "A′", "area_percent_of_strongest": 25, "kinetic_energy_and_motion": "O 41%, Pr 30%, Ca 23%"}, {"frequency_cm-1": 138, "symmetry": "A″", "area_percent_of_strongest": 21, "kinetic_energy_and_motion": "Ca 63%, O 30%"}, {"frequency_cm-1": 150, "symmetry": "A′", "area_percent_of_strongest": 13, "kinetic_energy_and_motion": "Ca 64%, Pr 21%"}, {"frequency_cm-1": 165, "symmetry": "A″", "area_percent_of_strongest": 5, "kinetic_energy_and_motion": "O 46%, Ca 27%, Pr 23%"}, {"frequency_cm-1": 174, "symmetry": "A′", "area_percent_of_strongest": 21, "kinetic_energy_and_motion": "O 67%, Ca 29%"}, {"frequency_cm-1": 196, "symmetry": "A″", "area_percent_of_strongest": 7, "kinetic_energy_and_motion": "Ca 58%, O 36%"}, {"frequency_cm-1": 205, "symmetry": "A″", "area_percent_of_strongest": 10, "kinetic_energy_and_motion": "O 62%, Ca 26%"}, {"frequency_cm-1": 224, "symmetry": "A″", "area_percent_of_strongest": 13, "kinetic_energy_and_motion": "O 61%, Ca 27%; shifts BO₃ groups"}, {"frequency_cm-1": 231, "symmetry": "A′", "area_percent_of_strongest": 44, "kinetic_energy_and_motion": "O 77%"}, {"frequency_cm-1": 238, "symmetry": "A′", "area_percent_of_strongest": 26, "kinetic_energy_and_motion": "O 54%, Ca 36%"}, {"frequency_cm-1": 244, "symmetry": "A″", "area_percent_of_strongest": 15, "kinetic_energy_and_motion": "O 53%, Ca 40%"}, {"frequency_cm-1": 247, "symmetry": "A′", "area_percent_of_strongest": 17, "kinetic_energy_and_motion": "O 68%, Ca 18%; shifts BO₃ groups"}, {"frequency_cm-1": 250, "symmetry": "A′", "area_percent_of_strongest": 17, "kinetic_energy_and_motion": "O 59%, Ca 38%"}, {"frequency_cm-1": 266, "symmetry": "A″", "area_percent_of_strongest": 13, "kinetic_energy_and_motion": "O 79%, Ca 20%; turns BO₃ groups"}, {"frequency_cm-1": 268, "symmetry": "A′", "area_percent_of_strongest": 14, "kinetic_energy_and_motion": "Ca 49%, O 45%"}, {"frequency_cm-1": 276, "symmetry": "A″", "area_percent_of_strongest": 18, "kinetic_energy_and_motion": "O 72%, Ca 27%; turns BO₃ groups"}, {"frequency_cm-1": 289, "symmetry": "A′", "area_percent_of_strongest": 20, "kinetic_energy_and_motion": "Ca 69%, O 24%"}, {"frequency_cm-1": 293, "symmetry": "A′", "area_percent_of_strongest": 9, "kinetic_energy_and_motion": "O 66%, Ca 18%; shifts BO₃ groups"}, {"frequency_cm-1": 293, "symmetry": "A″", "area_percent_of_strongest": 5, "kinetic_energy_and_motion": "O 49%, Ca 39%"}, {"frequency_cm-1": 294, "symmetry": "A′", "area_percent_of_strongest": 24, "kinetic_energy_and_motion": "O 63%, Ca 30%"}, {"frequency_cm-1": 294, "symmetry": "A″", "area_percent_of_strongest": 5, "kinetic_energy_and_motion": "O 67%, Ca 26%"}, {"frequency_cm-1": 309, "symmetry": "A″", "area_percent_of_strongest": 35, "kinetic_energy_and_motion": "O 71%, Ca 24%"}, {"frequency_cm-1": 314, "symmetry": "A′", "area_percent_of_strongest": 16, "kinetic_energy_and_motion": "O 58%, Ca 33%"}, {"frequency_cm-1": 326, "symmetry": "A″", "area_percent_of_strongest": 17, "kinetic_energy_and_motion": "Ca 54%, O 40%"}, {"frequency_cm-1": 328, "symmetry": "A′", "area_percent_of_strongest": 14, "kinetic_energy_and_motion": "O 60%, Ca 36%"}, {"frequency_cm-1": 391, "symmetry": "A″", "area_percent_of_strongest": 30, "kinetic_energy_and_motion": "O 90%"}, {"frequency_cm-1": 402, "symmetry": "A′", "area_percent_of_strongest": 57, "kinetic_energy_and_motion": "O 96%; stretches Pr–O"}, {"frequency_cm-1": 463, "symmetry": "A′", "area_percent_of_strongest": 28, "kinetic_energy_and_motion": "O 94%; stretches Pr–O"}, {"frequency_cm-1": 588, "symmetry": "A″", "area_percent_of_strongest": 4, "kinetic_energy_and_motion": "O 90%; bends BO₃ groups"}, {"frequency_cm-1": 594, "symmetry": "A″", "area_percent_of_strongest": 6, "kinetic_energy_and_motion": "O 90%; bends BO₃ groups"}, {"frequency_cm-1": 595, "symmetry": "A′", "area_percent_of_strongest": 5, "kinetic_energy_and_motion": "O 89%; bends BO₃ groups"}, {"frequency_cm-1": 607, "symmetry": "A′", "area_percent_of_strongest": 14, "kinetic_energy_and_motion": "O 92%; bends BO₃ groups"}, {"frequency_cm-1": 612, "symmetry": "A″", "area_percent_of_strongest": "<1", "kinetic_energy_and_motion": "O 93%; bends BO₃ groups"}, {"frequency_cm-1": 626, "symmetry": "A′", "area_percent_of_strongest": 6, "kinetic_energy_and_motion": "O 90%; bends BO₃ groups"}, {"frequency_cm-1": 737, "symmetry": "A′", "area_percent_of_strongest": 2, "kinetic_energy_and_motion": "B 79%, O 21%; bends BO₃ groups"}, {"frequency_cm-1": 750, "symmetry": "A″", "area_percent_of_strongest": "<1", "kinetic_energy_and_motion": "B 81%, O 19%; bends BO₃ groups"}, {"frequency_cm-1": 752, "symmetry": "A′", "area_percent_of_strongest": 2, "kinetic_energy_and_motion": "B 79%, O 20%; bends BO₃ groups"}, {"frequency_cm-1": 932, "symmetry": "A″", "area_percent_of_strongest": 2, "kinetic_energy_and_motion": "O 99%; stretches B–O symmetrically"}, {"frequency_cm-1": 933, "symmetry": "A′", "area_percent_of_strongest": 100, "kinetic_energy_and_motion": "O 99%; stretches B–O symmetrically"}, {"frequency_cm-1": 943, "symmetry": "A′", "area_percent_of_strongest": 41, "kinetic_energy_and_motion": "O 100%; stretches B–O symmetrically"}, {"frequency_cm-1": 1224, "symmetry": "A′", "area_percent_of_strongest": 9, "kinetic_energy_and_motion": "B 75%, O 25%; stretches B–O antisymmetrically"}, {"frequency_cm-1": 1250, "symmetry": "A″", "area_percent_of_strongest": 1, "kinetic_energy_and_motion": "B 75%, O 25%; stretches B–O antisymmetrically"}, {"frequency_cm-1": 1259, "symmetry": "A′", "area_percent_of_strongest": 1, "kinetic_energy_and_motion": "B 73%, O 27%; stretches B–O antisymmetrically"}, {"frequency_cm-1": 1280, "symmetry": "A″", "area_percent_of_strongest": 5, "kinetic_energy_and_motion": "B 74%, O 26%; stretches B–O antisymmetrically"}, {"frequency_cm-1": 1300, "symmetry": "A′", "area_percent_of_strongest": 13, "kinetic_energy_and_motion": "B 72%, O 27%; stretches B–O antisymmetrically"}, {"frequency_cm-1": 1344, "symmetry": "A″", "area_percent_of_strongest": 2, "kinetic_energy_and_motion": "B 71%, O 29%; stretches B–O antisymmetrically"}], "optical_modes_by_where_symmetry_allows_them": {"Raman and infrared": "27A′ + 24A″"}, "mean_electronic_permittivity": 3.05}, "structure": {"cell": {"a": 8.139, "b": 16.001, "c": 3.617, "beta": 101.4}, "sites": [["Ca", "4b", 0, 0.1139, 0], ["Ca", "4b", 0.1275, 0.3184, 0.336], ["Pr", "2a", 0.3548, 0, 0.6662], ["B", "2a", 0.7399, 0, 0.3753], ["B", "4b", 0.3122, 0.1953, 0.7572], ["O", "2a", 0.1744, 0, 0.0841], ["O", "2a", 0.5671, 0, 0.277], ["O", "4b", 0.1587, 0.8308, 0.5583], ["O", "4b", 0.325, 0.4251, 0.4242], ["O", "4b", 0.3237, 0.27, 0.9473], ["O", "4b", 0.4537, 0.1467, 0.7606]], "relaxed_in": "r²SCAN", "starting_structure": "a measured one from the Crystallography Open Database"}, "ground_state": {"method": "r²SCAN", "program": "our DFT code", "energy_above_hull_meV_per_atom": 0, "magnetic_order_without_4f_moments": "none"}, "notes_on_the_results": {"notes": ["In the vibration at 933 cm⁻¹, with the largest move of an atom taken as 0.1 Å, the first-order changes of length include 0.00 to +0.11 Å for B–O (1.37 to 1.39 Å long), −0.09 to +0.01 Å for Ca–O (2.29 to 2.58 Å long, and changing most at 2.35) and −0.03 to 0.00 Å for Pr–O (2.31 to 2.52 Å long, and changing most at 2.48).", "For the three strongest lines, the sites with at least 15% of the kinetic energy are: O3 (34%), O5 (33%) and O6 (33%) in the A′ line at 933 cm⁻¹; O1 (90%) in the A′ line at 402 cm⁻¹; O3 (43%) and O5 (25%) in the A′ line at 231 cm⁻¹. An element's sites are numbered in the structure's order.", "The lowest frequency is too near zero to tell whether the crystal would distort, since for such a vibration a real one under 26 cm⁻¹ can't be told from an imaginary one.", "Polar modes are given at their transverse frequencies, with only the Raman area that is scattered within about 15 cm⁻¹ of those. Their longitudinal and oblique waves scatter at other frequencies, up to 1357 cm⁻¹, and are left out of the lines, the total and the shares."]}, "run_times": {"this_property": ["Our DFT code, r²SCAN DFPT Γ-point phonons, permittivity and Born charges with their ground state (18 atoms, 48 k-points): 6.5 min on 16 vCPUs (AMD EPYC).", "Our DFT code, r²SCAN DFPT Raman tensors and χ⁽²⁾ with their ground state (18 atoms, 20 k-points, 24-point k-mesh for the field's response in a reduced basis): 8.5 min on 16 vCPUs (AMD EPYC).", "Together these used 4.0 vCPU-hours."]}}